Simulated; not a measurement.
{"formula": "Co3(PO4)2·H2O", "space_group": "P2_1/c", "property": "band gap", "method": {"name": "HSE06, without phonons or spin–orbit coupling", "program": "dft", "known_error": "In our tests on 44 magnetic insulators of 3d metals, HSE06 missed the measured gap, mostly an edge of absorption, by 0.7 eV on average, and was usually too wide."}, "notes": ["Excitations within a partly filled d shell can absorb light far below this gap.", "Coordinates of k are in the reciprocal axes of the conventional cell.", "The remaining notes are on the crystal's structure and ground state.", "r²SCAN+U can choose the wrong magnetic order, or give one to a crystal that really has none."], "structure": {"cell": {"a": 8.736, "b": 4.881, "c": 16.818, "beta": 95.88}, "sites": [["Co", "4e", 0.068, 0.2108, 0.3468], ["Co", "4e", 0.168, 0.295, 0.0582], ["Co", "4e", 0.4347, 0.5075, 0.3234], ["H", "4e", 0.4122, 0.702, 0.0669], ["H", "4e", 0.429, 0.0526, 0.4078], ["P", "4e", 0.1844, 0.7088, 0.4458], ["P", "4e", 0.2643, 0.0172, 0.2211], ["O", "4e", 0.0383, 0.6479, 0.9024], ["O", "4e", 0.1138, 0.64, 0.711], ["O", "4e", 0.1406, 0.0992, 0.9525], ["O", "4e", 0.2164, 0.675, 0.0305], ["O", "4e", 0.2468, 0.2422, 0.2855], ["O", "4e", 0.3099, 0.1599, 0.1446], ["O", "4e", 0.3181, 0.7489, 0.397], ["O", "4e", 0.4046, 0.6684, 0.7453], ["O", "4e", 0.4788, 0.2317, 0.4159]], "relaxed_in": "r²SCAN+U (U = 2.3 eV on Co)", "starting_structure": "a measured one from the Crystallography Open Database"}, "values": {"band_gap_eV": 4.54, "gap_type": "indirect, but nearly direct", "valence_top_at": "zone-boundary point k = (0, 0, 0.5)", "conduction_bottom_at": "zone-boundary point k = (0.5, 0.5, 0)", "least_direct_gap_eV": 4.56, "least_direct_gap_at": "Γ", "sizes_of_the_largest_moments_within_atomic_spheres_μB": {"Co": 2.64}}, "ground_state": {"method": "r²SCAN+U", "program": "dft", "energy_above_hull_meV_per_atom": 12, "band_gap_eV": 3.41, "magnetic_order": "antiferromagnetic"}, "run_times": {"this_property": ["HSE06 single point with band energies (64 atoms, 8 k-points, bands at 5 k-points, spin-polarised): 2.0 min on 32 vCPUs (AMD EPYC)."]}}